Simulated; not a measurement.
{"formula": "Cs2ZrBr2F4", "space_group": "I4/mmm", "property": "relaxed structure and formation energy", "method": {"name": "r²SCAN+rVV10", "program": "dft"}, "notes": ["A learned potential took the relaxation's first steps, and DFT finished it. No distortion of lower symmetry was looked for, except any that an order of spins or orbitals brings, so the crystal may be unstable against one.", "The hull is built from a list of measured and predicted phases of these elements, in the same method. Most of those were relaxed by a learned potential and then loosely by DFT, which in a few left the potential's cell as it was.", "In our tests the cohesive energies of 22 transition metals missed by 0.4 eV per atom on average, and a compound carries its elements' errors in proportion.", "The formation energy is relative to bcc Cs, ω-Zr (lower in r²SCAN+rVV10 than its usual form), solid Br₂ and F₂ molecules.", "Our list of phases has no other structure of this formula, so none was compared.", "The gap of a halide in r²SCAN+rVV10 is typically 25 to 35% too narrow, by our tests."], "values": {"formation_energy_eV_per_atom": -3.089, "energy_above_hull_meV_per_atom": 97, "cohesive_energy_eV_per_atom": 4.65, "band_gap_eV": 4.85, "gap_is_direct": false, "least_direct_gap_eV": 4.87, "density_g_per_cm3": 4.27, "volume_Å3_per_atom": 25.59, "magnetic_order": "none", "dimensions_of_bonding": 3, "is_polar": false, "nearest_neighbours_Å": {"Zr–F": 2.0, "Zr–Br": 2.66, "Cs–F": 3.42}, "neighbours": {"Cs": "8 F at 3.42 Å and 4 Br at 3.62 Å [distorted CsF₈Br₄ cuboctahedron]", "Zr": "4 F at 2.00 Å and 2 Br at 2.66 Å [ZrF₄Br₂ octahedron]", "Br": "1 Zr at 2.66 Å and 4 Cs at 3.62 Å", "F": "1 Zr at 2.00 Å and 4 Cs at 3.42 Å"}, "lowest_mixture_of_other_formulas": [{"formula": "ZrF4", "space_group": "P2_1/c", "share_of_atoms": 0.556, "formation_energy_eV_per_atom": -4.088, "structure_is_from": "the Materials Project"}, {"formula": "CsBr", "space_group": "Pm-3m", "share_of_atoms": 0.444, "formation_energy_eV_per_atom": -2.06, "structure_is_from": "the Materials Project"}], "energy_above_that_mixture_meV_per_atom": 97}, "structure": {"cell": {"a": 7.185, "c": 8.925}, "sites": [["Cs", "4d", 0, 0.5, 0.25], ["Zr", "2a", 0, 0, 0], ["Br", "4e", 0, 0, 0.2982], ["F", "8h", 0.1964, 0.1964, 0]], "relaxed_in": "r²SCAN+rVV10", "before_relaxation": {"source": "a calculated one from the Alexandria database", "space_group": "I4/mmm", "cell": {"a": 7.406, "c": 9.442}, "sites": [["Cs", "4d", 0, 0.5, 0.25], ["Zr", "2a", 0, 0, 0], ["Br", "4e", 0, 0, 0.2854], ["F", "8h", 0.1935, 0.1935, 0]]}}, "notes_on_the_results": {"notes": ["No moments survive from a start with parallel spins.", "The band gap is indirect, from Γ to a point near k = (0.06, 0, 0.28). At their nearest, the two edges' k-points lie 0.20 Å⁻¹ apart. The least direct gap lies at Γ. Here k is in the reciprocal axes of the conventional cell."], "on_the_method": {"known_error": "On compounds with a large volume per atom in our tests, it missed measured formation enthalpies by 0.06 eV per atom and volumes by 1.7% on average. Its competing phases and elements may have used any of our builds. Put on one zero, their energies agreed within 0.13 meV per atom in nine of ten, but about one magnetic run in fifty ended in another state."}}, "run_times": {"relaxation_and_ground_state": ["The learned potential PET-MAD, first guess at the structure, which DFT may not use (9 atoms): 17 s on 4 vCPUs (Intel Xeon).", "r²SCAN+rVV10 single point, 2 runs (9 atoms): 10 s (192 k-points) and 14 s (75 k-points, spin-polarised) on 4 vCPUs (Intel Xeon).", "r²SCAN+rVV10 relaxation (9 atoms, 75 k-points, 6 steps): 18 s on 4 vCPUs (Intel Xeon).", "r²SCAN+rVV10 single point with band energies, 2 runs (9 atoms, 75 k-points): 8 s (bands at 14 k-points) and 11 s (bands at 35 k-points) on 4 vCPUs (Intel Xeon).", "Together these used 5.2 vCPU-minutes."]}}